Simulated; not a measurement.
{"formula": "Na6AlF12", "space_group": "R-3", "property": "refractive index and optical absorption", "method": {"name": "r²SCAN by independent particles, moved to HSE06's gap, without excitons, local fields, phonons or spin–orbit coupling", "program": "dft", "known_error": "We have no test on magnets, and in our tests on 54 other crystals with direct gaps over 1.2 eV, it missed the refractive index measured below the gap by 3% on average."}, "notes": ["The onsets share the error of HSE06's gap. We have no test on such magnets, and in our tests on 44 magnetic insulators of 3d metals HSE06 missed the measured gap by 0.7 eV on average.", "Coordinates of k are in the reciprocal axes of the conventional cell.", "The remaining notes are on the crystal's structure and ground state.", "Where the moments lie on non-metals, the gap in r²SCAN can be far narrower than a hybrid functional's.", "r²SCAN can choose the wrong magnetic order, or give one to a crystal that really has none."], "caution": "Some of these results are doubtful; see the notes after them.", "values": {"refractive_index_at_long_wavelengths": 1.43, "electronic_permittivity": 2.04, "refractive_index_at_589_nm": 1.46, "refractive_index_at_589_nm_by_polarisation": {"across c": 1.46, "along c": 1.47}, "birefringence_at_long_wavelengths": 0.004, "birefringence_at_589_nm": 0.008, "abbe_number": 15, "onset_of_direct_absorption_at_1_per_μm_eV": 3.56, "onset_above_band_gap_eV": 0.6, "onset_of_direct_absorption_at_10_per_μm_eV": 4.15, "direct_absorption_at_589_nm_per_μm": 0, "efficiency_of_an_ideal_solar_cell_0.5_μm_thick_by_direct_absorption_percent": 1.5}, "structure": {"cell": {"a": 9.597, "c": 9.071}, "sites": [["Na", "18f", 0.0562, 0.4747, 0.3279], ["Al", "3a", 0, 0, 0], ["F", "18f", 0.0418, 0.1748, 0.89], ["F", "18f", 0.0799, 0.2503, 0.3954]], "relaxed_in": "r²SCAN", "starting_structure": "a calculated one from the Alexandria database"}, "ground_state": {"method": "r²SCAN", "program": "dft", "energy_above_hull_meV_per_atom": 32, "magnetic_order": "ferromagnetic"}, "notes_on_the_results": {"notes": ["Every transition is moved up by 1.83 eV, which makes the least direct gap 2.96 eV, as in HSE06. That is also its band gap.", "The transition across r²SCAN's least direct gap, at the zone-boundary point k = (0, 1, 0.5), is forbidden or nearly so: its Kane energy 2|p|²/m is under 0.01 eV. No transition at that point up to 3.0 eV higher has a mean Kane energy of 1 eV.", "Direct absorption that is under 1 per μm, but can still matter in a thick piece, begins at the least direct gap of 2.96 eV.", "The polarisations' onsets lie close together: their spread, from where one reaches 1 per μm to where all do, is 0.06 eV.", "Up to 10 eV, the mean ε₂, smoothed by 0.1 eV, has peaks of 1.4 at 4.4 eV and 2.8 at 5.2 eV.", "Sunlight (AM1.5G) offers 2.1 mA/cm² above the band gap of 2.96 eV, of which a film 500 nm thick on a mirror, with no reflection at its front, absorbs 0.6. With only the radiative loss of a perfect absorber with that gap, a film's efficiency would be 1.5%. That is as uncertain as the absorption near the edge.", "The shift exceeds the gap that it corrects, so the strength of the absorption near the edge is uncertain. Where that absorption is strong, the index is uncertain too, even at long wavelengths. In a magnet one shift for all transitions is crude, and those within an ion's own shell, which colour many such crystals, are missing."]}, "run_times": {"this_property": ["HSE06 single point with band energies (19 atoms, 54 k-points, bands at 2 k-points, spin-polarised): 99 s on 16 vCPUs (Intel Xeon).", "r²SCAN single point with independent-particle optics (19 atoms, 160 k-points, 126 bands, k·p interpolation between the k-points, spin-polarised): 19 s on 16 vCPUs (AMD EPYC).", "r²SCAN single point with independent-particle optics (19 atoms, 160 k-points, 1 k-point for the optics, 25 empty bands, spin-polarised): 27 s on 16 vCPUs (Intel Xeon).", "Together these used 39 vCPU-minutes."]}}